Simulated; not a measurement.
{"formula": "Ag7CrF12", "space_group": "R-3", "property": "relaxed structure and formation energy", "method": {"name": "r²SCAN+U (U = 1 eV on Cr)", "program": "dft", "known_error": "On oxides and halides with a U in our tests, it missed measured formation enthalpies by 0.03 eV per atom and volumes by 1% on average. Its competing phases and elements may have used any of our builds. Put on one zero, their energies agreed within 0.13 meV per atom in nine of ten, but about one magnetic run in fifty ended in another state."}, "notes": ["A learned potential took the relaxation's first steps, and DFT finished it. No distortion of lower symmetry was looked for, except any that an order of spins or orbitals brings, so the crystal may be unstable against one.", "The hull is built from a list of measured and predicted phases of these elements, in the same method. Most of those were relaxed by a learned potential and then loosely by DFT, which in a few left the potential's cell as it was.", "The energies of the metals with a U, and of O₂, F₂ and Cl₂, each have a shift that is fitted to measured formation enthalpies.", "In our tests on fluorides of Cr and Co, the method favoured the metal's higher valence by about 0.2 eV per metal atom, which bears on the energy above the hull.", "The states at the Fermi level are averaged over about 0.1 eV.", "A label such as Ag1 counts that element's sites, in the structure's order.", "The formation energy is relative to fcc Ag, Cr's fitted energy and F₂'s fitted energy.", "Our list of phases has no other structure of this formula, so none was compared.", "r²SCAN+U can choose the wrong magnetic order, or give one to a crystal that really has none."], "caution": "Some of these results are doubtful; see the notes after them.", "values": {"formation_energy_eV_per_atom": -1.55, "energy_above_hull_meV_per_atom": 66, "band_gap_eV": 0.0, "states_at_fermi_level_per_eV_per_atom": 0.29, "unenhanced_sommerfeld_coefficient_mJ_per_K2_per_mol_of_atoms": 0.67, "density_g_per_cm3": 5.9, "volume_Å3_per_atom": 14.57, "magnetic_order": "ferromagnetic", "kind_of_order_is_decided_in_this_method": true, "net_moment_μB_per_formula_unit": 1.0, "dimensions_of_bonding": 3, "is_polar": false, "nearest_neighbours_Å": {"Cr–F": 1.91, "Ag–F": 2.14}, "neighbours": {"Ag1": "6 F at 2.52 Å", "Ag2": "6 F at 2.14 to 2.72 Å and 3 Ag (1 at 2.96 and 2 at 2.98 Å) [1 more F at 3.04 Å]", "Cr": "6 F at 1.91 Å [CrF₆ octahedron]", "F1": "3 Ag (1 at 2.14, 1 at 2.21 and 1 at 2.35 Å)", "F2": "1 Cr at 1.91 Å and 4 Ag at 2.52 to 2.72 Å"}, "shortest_distances_of_other_pairs_Å": {"Ag–Cr": 3.09}, "lowest_mixture_of_other_formulas": [{"formula": "Ag3F4", "space_group": "I-42d", "share_of_atoms": 0.49, "formation_energy_eV_per_atom": -1.253, "structure_is_by_analogy": true}, {"formula": "Ag2CrF5", "space_group": "C2/c", "share_of_atoms": 0.32, "formation_energy_eV_per_atom": -2.145, "structure_is_from": "Alexandria"}, {"formula": "Ag6CrF12", "space_group": "R-3", "share_of_atoms": 0.19, "formation_energy_eV_per_atom": -1.666, "structure_is_from": "Alexandria"}], "energy_above_that_mixture_meV_per_atom": 66}, "structure": {"cell": {"a": 12.777, "c": 6.186}, "sites": [["Ag", "3a", 0, 0, 0], ["Ag", "18f", 0.0241, 0.4407, 0.1833], ["Cr", "3b", 0, 0, 0.5], ["F", "18f", 0.0136, 0.4256, 0.6925], ["F", "18f", 0.0421, 0.9052, 0.3207]], "relaxed_in": "r²SCAN+U (U = 1 eV on Cr)", "before_relaxation": {"source": "a calculated one from the Alexandria database", "space_group": "R-3", "cell": {"a": 12.942, "c": 6.486}, "sites": [["Ag", "3a", 0, 0, 0], ["Ag", "18f", 0.0208, 0.4408, 0.1813], ["Cr", "3b", 0, 0, 0.5], ["F", "18f", 0.0159, 0.4235, 0.7054], ["F", "18f", 0.0365, 0.9008, 0.322]]}}, "notes_on_the_results": {"notes": ["Through its 6 F, Ag1 shares faces with 2 Cr, and corners with 18 Ag (Ag–F–Ag 105 to 139°). Through its 6 F, Ag2 shares edges with 5 Ag and 1 Cr, and corners with 5 Ag (Ag–F–Ag 105 to 169°) and 1 Cr. Through its 6 F, Cr shares faces with 2 Ag, edges with 6 Ag, and corners with 6 Ag.", "Occupations of the d shells' natural orbitals, out of 1 for each spin, with U = 1 eV on Cr: Cr, majority 0.98, 0.94 × 2, 0.26 × 2 and minority 0.21 × 2, 0.09 × 3.", "The electrons with a U may settle in several states, and this is the lowest that a search found in this cell.", "Its Fermi level lies about 0.3 eV below a gap of about 1.4 eV, with 2 holes between them for every 20 atoms.", "The crystal comes out as a metal with its U, which suits insulators: a U favours moments, and an order of charges or orbitals that would open a gap can be missed."]}, "run_times": {"relaxation_and_ground_state": ["The learned potential PET-OMat, first guess at the structure, which DFT may not use (20 atoms): 7 s on 4 vCPUs (Intel Xeon).", "r²SCAN+U single point, 19 runs (spin-polarised): from 5 s (20 atoms, 32 k-points) to 1.7 min (20 atoms, 80 k-points, light settings) on 16 vCPUs (AMD EPYC), summing to 9.0 min.", "r²SCAN+U single point, 4 runs (20 atoms): from 12 s (3×3×3 k-mesh, spin-polarised, light settings) to 36 s (32 k-points, spin-polarised) on 4 vCPUs, summing to 82 s.", "r²SCAN+U single point (40 atoms, 54 k-points, spin-polarised, light settings): 4 s on one H100 GPU.", "r²SCAN+U search for the lowest filling of the orbitals, 2 runs (20 atoms, 3×3×3 k-mesh, spin-polarised, light settings): 23 to 41 s each on 4 vCPUs.", "r²SCAN+U relaxation (20 atoms, 135 k-points, spin-polarised, 8 steps): 91 s on 4 vCPUs (Intel Xeon 6975P-C).", "r²SCAN+U relaxation, 4 runs (spin-polarised): from 26 s (20 atoms, 320 k-points, 2 steps) to 56 s (40 atoms, 81 k-points, 2 steps) on 16 vCPUs (AMD EPYC), summing to 2.6 min.", "r²SCAN+U relaxation, 2 runs (40 atoms, spin-polarised): 9 s (81 k-points, 8 steps) and 9 s (160 k-points, 2 steps) on one H100 GPU.", "r²SCAN+U single point with band energies, 2 runs (20 atoms, 320 k-points, spin-polarised): 27 s (bands at 25 k-points) and 61 s (bands at 154 k-points) on 16 vCPUs (AMD EPYC).", "Together these used 3.8 vCPU-hours and 22 s of an H100."]}}